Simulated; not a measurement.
{"step": "CH3N(CH)CH3* → N(CH3)2* + CH*", "face": "Al₃Ti(110)", "about": "Part of a network of reactions for the thermal atomic layer deposition of Al3Ti on itself. The slab was cut from the crystal at rev-vdW-DF2's lattice (a = 3.833, c = 8.610 Å), and is 8.1 Å thick, with its lowest 57% of atoms held and Al outermost. In rev-vdW-DF2 it had the lowest surface energy of 23 endings of 9 low-index faces that aren't polar, each in its smallest cell, at chemical potentials midway between those of the film's equilibria with its two neighbouring solids. In rev-vdW-DF2's tests of this slab with Cl, CO and an adatom, a finer k-mesh than the energies' moved an energy of adsorption by up to 0.03 eV (1.9%), a wider cell (where the site was the same) by 0.007 eV (0.5%), and more held layers by 0.07 eV (4.5%), where the percentages are of those energies' mean size.", "method": "Plane-wave PAW DFT in our DFT code. rev-vdW-DF2 made the structures and vibrations, from starts that learned potentials proposed, and r²SCAN+rVV10, optB88-vdW and RPBE are single points on those structures. optB88-vdW is close kin to rev-vdW-DF2, so their agreement shows little, and RPBE has no dispersion, so it binds large fragments too weakly. A star marks what is adsorbed. Each fragment is alone in its cell on a clean face, where a film that grows is crowded and rough. Energies are electronic, with no zero-point energy unless they say so. The slab is Al66Ti18, with its lowest 48 atoms held, in a cell of 1.40 nm² by 25 Å, with a dipole correction. Its k-mesh is 2×2 shifted for structures and 3×3 shifted for energies, which are extrapolated from a Gaussian smearing of 0.2 eV. Each energy had a search for lower electronic states. rev-vdW-DF2's also tested for a magnet, and the other methods have spin only where it found one. Wavenumbers are with the slab held still, so by the reduced mass the stretch of a bond to one of its atoms is too low, by up to about half where that atom is much the lighter. Reactants and products are each at their lowest found, and apart, from runs that aren't among those timed here. Atoms count as bonded within 1.22 times the sum of their covalent radii plus 0.1 Å, and hollows of different stacking aren't told apart.", "search": "The learned potential PET-MAD began 18 scans and 40 guesses with the bonds half made, and refined the lowest, which it also tried at 24 other places. Another learned potential climbed from 32 copies of the lowest tops. DFT tried 1 of the lowest paths, and a lower one may exist. Moves between sites and conformers are taken to be faster than the step. One calculator jumped between all these structures, which is the likely cause of any warning on its trajectory's energy.", "known_errors": ["Against 15 barriers of small molecules on Ru, Rh, Ir and NiAl, derived from measurements (three are those of functionals that match molecular beams, one of them RPBE), the mean absolute error was 0.41 eV (46% of the mean size) in rev-vdW-DF2, 0.50 (55%) in r²SCAN+rVV10, 0.35 (39%) in optB88-vdW and 0.16 (18%) in RPBE. On average rev-vdW-DF2 put the 7 from the gas 0.56 eV (77%) too low, the 5 splittings on the surface 0.29 eV (31%) too low and the 3 recombinations 0.28 eV (22%) too high. In rev-vdW-DF2, 29 differences between them of over 0.2 eV (0.87 on average) were 58% off, and 86% had the right sign. So rev-vdW-DF2 missed our pass mark (0.2 eV and 25%, with differences under 50% off and 85% right in sign). RPBE met it. Trends between faces are barely tested. No measured case had a halogen, a precursor or a large ligand, or was on Mo or a silicide.", "A random 162 steps were searched again on PET-MAD alone, about three times as hard and from another seed. In rev-vdW-DF2 its top was over 0.1 eV lower (about 14% of a typical barrier) in 24, and that much higher in 11. Only 10 of the lower ones were converged saddles that lead to the products, and those were at most 0.5 eV lower.", "As a test of the program alone, VASP made r²SCAN+rVV10 single points on the same structures for 1099 steps of smaller fragments without spin. Its barriers differed from our DFT code's by a mean 0.004 eV (0.6% of their mean size), and by at most 0.03."], "outcome": "The top is a saddle that was converged on DFT's forces, with a negative curvature along its mode. DFT relaxations from its two sides gave the structures before and after it. Those could stop at 0.05 eV/Å, so either may be a shelf and no true minimum.", "top_above_the_reactants_eV": {"rev-vdW-DF2": 0.58, "r²SCAN+rVV10": 0.65, "optB88-vdW": 0.54, "RPBE": 0.56, "range": "0.11 eV, 19% of their mean size (0.11 eV without RPBE)"}, "reaction_energy_eV": {"rev-vdW-DF2": -0.86, "r²SCAN+rVV10": -0.91, "optB88-vdW": -0.89, "RPBE": -0.81, "range": "0.10 eV, 12% of their mean size (0.05 eV without RPBE)", "signs": "agree"}, "rates": {"about": "By transition-state theory, at kT/h over the highest in free energy of the top and the two sides, with no tunnelling, diffusion or count of equivalent paths. Where two fragments meet, a constant is per site, and is to be multiplied by both coverages. The adsorbate's atoms vibrate harmonically on a rigid slab, with imaginary modes and those under 50 cm⁻¹ raised to that, which understates the entropy of what is loosely bound.", "°C": [200, 300, 400], "forward": {"rev-vdW-DF2_zero_point_change_to_the_top_eV": -0.09, "rev-vdW-DF2_prefactor_over_the_top_at_300_°C_per_s": "1.8e+13", "log10_rate_constant_per_s": {"rev-vdW-DF2": [7.9, 8.9, 9.6], "r²SCAN+rVV10": [7.2, 8.3, 9.1], "optB88-vdW": [8.4, 9.3, 9.9], "RPBE": [8.1, 9.1, 9.8], "range": [1.2, 1.0, 0.8], "range_without_RPBE": [1.2, 1.0, 0.8]}}, "backward": {"rev-vdW-DF2_zero_point_change_to_the_top_eV": -0.03, "rev-vdW-DF2_prefactor_over_the_top_at_300_°C_per_s": "1.8e+13", "log10_rate_constant_per_s": {"rev-vdW-DF2": [-1.8, 0.8, 2.7], "r²SCAN+rVV10": [-3.1, -0.2, 1.8], "optB88-vdW": [-1.7, 1.0, 2.8], "RPBE": [-1.1, 1.5, 3.2], "range": [2.0, 1.7, 1.4], "range_without_RPBE": [1.4, 1.2, 1.0]}}}, "in_rev-vdW-DF2": {"apart": {"CH3N(CH)CH3*": "C to 2 Al and 1 Ti; N to 1 Al", "N(CH3)2*": "N to 2 Al", "CH*": "C to 3 Al and 1 Ti"}, "along_the_path": {"before": {"eV_against_the_top_on_the_structures_mesh": -0.59, "parting_C1–N3_Å": 1.51, "bonded": "C to 2 Al and 1 Ti; N to 1 Al"}, "top": {"eV_against_the_top_on_the_structures_mesh": 0.0, "parting_C1–N3_Å": 2.1, "bonded": "C to 2 Al and 1 Ti; N to 1 Al"}, "after": {"eV_against_the_top_on_the_structures_mesh": -1.44, "parting_C1–N3_Å": 3.26, "bonded": "C to 2 Al and 1 Ti; N to 2 Al"}}, "at_the_top": {"bonds_to_the_slab_Å": {"C1–Al(s)": [1.96, 2.2], "C1–Ti(s)": [2.14], "N3–Al(s)": [1.88]}, "own_bonds_Å": {"N3–C4": 1.45, "N3–C8": 1.45}, "bader_charge_e": -1.85, "bader_charges_e": {"C1": -1.38, "N3": -1.2, "C4": 0.34, "C8": 0.34}, "work_function_eV": {"clean": 4.3, "with_it": 3.92}, "d_band_centre_of_the_bonded_atoms_when_clean_eV": 1.23, "largest_move_of_a_slab_atom_Å": 0.29, "wavenumbers_cm-1": "339i 77 105 123 189 210 241 254 283 437 494 505 584 919 936 1027 1065 1112 1160 1224 1381 1402 1412 1426 1428 1447 2868 2873 2915 2920 2974 2977 3010", "structure_Å": "C1 0.00 0.00 0.74; H2 -0.32 0.54 1.64; N3 1.44 -0.90 1.99; C4 0.78 -1.87 2.84; H5 -0.01 -1.39 3.45; H6 1.51 -2.33 3.53; H7 0.32 -2.67 2.24; C8 2.04 0.19 2.73; H9 2.45 0.94 2.04; H10 1.30 0.68 3.39; H11 2.87 -0.18 3.36; Ti(s) 0.34 0.94 -1.16; Al(s) -1.22 -1.38 0.08; Al(s) 1.76 -1.19 0.15"}}, "run_times": ["a search for a fragment's poses with the learned potential PET-MAD (95 atoms): 1,085 s on 16 vCPUs (Intel Xeon).", "a search for a step's saddles with the learned potential PET-MAD (95 atoms): 620 s on 16 vCPUs (AMD EPYC).", "rev-vdW-DF2 search for a saddle and its ends in our DFT code, with the learned potential PET-MAD choosing the steps (95 atoms): 410 s on 16 vCPUs (AMD EPYC).", "rev-vdW-DF2 relaxation of a slab in our DFT code (84 atoms): 22 s on 16 vCPUs (AMD EPYC).", "rev-vdW-DF2 single point on a slab in our DFT code, with a search for lower electronic states, 3 runs (84 to 95 atoms): 16 to 876 s each on 16 vCPUs (AMD EPYC, Intel Xeon).", "r²SCAN+rVV10 single point on a slab in our DFT code, with a search for lower electronic states, 2 runs (84 to 95 atoms): 87 to 517 s each on 16 vCPUs (AMD EPYC, Intel Xeon).", "optB88-vdW single point on a slab in our DFT code, with a search for lower electronic states, 2 runs (84 to 95 atoms): 23 to 170 s each on 16 vCPUs (AMD EPYC, Intel Xeon).", "RPBE single point on a slab in our DFT code, with a search for lower electronic states, 2 runs (84 to 95 atoms): 21 to 25 s each on 16 vCPUs (AMD EPYC).", "searches for saddles and their ends with a learned potential, and not DFT (95 atoms): 7 s on one shared H100.", "rev-vdW-DF2 force constants of an adsorbate by finite differences in our DFT code, 2 runs (95 atoms): 438 to 573 s each on 16 vCPUs (AMD EPYC, Intel Xeon)."]}